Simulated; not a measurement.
{"formula": "KAg2SbBr6", "space_group": "R3", "property": "spin–orbit splittings at the band edges", "method": {"name": "r²SCAN with spin–orbit coupling", "program": "dft", "known_error": "In our tests on 11 semiconductors with no atom heavier than tellurium, r²SCAN's split-off energies were typically 5% under the measured ones (in Carrier and Wei, arXiv:cond-mat/0403409), while its gaps are usually too narrow, and its spin splittings have had only one test against measurement (Sakano et al., arXiv:1205.3005)."}, "notes": ["The bands, and so the gap, were made self-consistent with spin–orbit coupling, with no atom moved.", "Coordinates of k are in the reciprocal axes of the conventional cell.", "The remaining notes are on the crystal's structure and ground state.", "r²SCAN+rVV10 puts Cu's and Ag's filled d levels too high, so such a compound's gap is typically 1 to 2 eV too narrow, and can close.", "With spin–orbit coupling a gap in r²SCAN+rVV10 is usually too narrow, so it needn't be nearer the real one than the gap without."], "values": {"r²SCAN_gap_without_the_coupling_eV": 2.47, "r²SCAN_gap_with_the_coupling_eV": 2.35, "valence_top_at": "near k = (0, 0.42, 0.83)", "conduction_bottom_at": "near k = (0.06, −0.04, 0.04)", "valence_spin_splitting_meV": 8, "valence_spin_splitting_coefficient_α_eV_Å": 0.08, "conduction_spin_splitting_meV": 49, "conduction_spin_splitting_coefficient_α_eV_Å": 0.45}, "structure": {"cell": {"a": 7.345, "c": 19.818}, "sites": [["K", "3a", 0, 0, 0], ["Ag", "3a", 0, 0, 0.1896], ["Ag", "3a", 0, 0, 0.7152], ["Sb", "3a", 0, 0, 0.5226], ["Br", "9b", 0.0059, 0.3347, 0.7809], ["Br", "9b", 0.0779, 0.7319, 0.2761]], "relaxed_in": "r²SCAN+rVV10", "starting_structure": "a calculated one from the Alexandria database"}, "ground_state": {"method": "r²SCAN+rVV10", "program": "dft", "energy_above_hull_meV_per_atom": 41, "magnetic_order": "none"}, "notes_on_the_results": {"notes": ["Without the coupling, neither edge is a threefold level that lies clear of the other bands, so no split-off energy is given.", "Spins at the valence edge: the band's two branches lie 8.4 meV apart. The edge lies 0.098 Å⁻¹ from the zone-boundary point k = (0, 0.5, 1), where time reversal makes them meet, and 1.9 meV higher than the band there. Near that point they part by 2αk, with a linear coefficient α of 0.08 eV Å roughly along [2 −3 2], under 0.05 roughly along [1 3 1], and next to nothing at right angles to both. The spins mix Rashba's pattern with Dresselhaus's. Their component along any one axis makes up at most 73% of their squared length, with each direction of k weighted by its splitting squared. The points that are equivalent to it, or nearly, have other axes, and over them all the share is 36%. Rashba's pattern makes up 23% of the spins' squared length, with the same weights.", "Spins at the conduction edge: the band's two branches lie 49 meV apart. The edge lies 0.056 Å⁻¹ from Γ, where time reversal makes them meet, and 11 meV lower than the band there. Near Γ they part by 2αk, with a linear coefficient α of 0.45 eV Å across [0 0 1] and 0.09 along it. The spins circle round the point at right angles to k, in Rashba's pattern. Their component along any one axis makes up at most 49% of their squared length, with each direction of k weighted by its splitting squared. Rashba's pattern makes up 90% of the spins' squared length, with the same weights."]}, "run_times": {"this_property": ["r²SCAN single point, 2 runs (10 atoms): 9 s (3×3×3 k-mesh) and 19 s (5×5×5 k-mesh) on 4 vCPUs (Intel Xeon).", "r²SCAN single point with band energies, 3 runs (10 atoms, 3×3×3 k-mesh): from 11 s (bands at 7 k-points) to 24 s (bands at 41 k-points) on 4 vCPUs (Intel Xeon), summing to 47 s.", "r²SCAN+SOC single point with band energies (10 atoms, 3×3×3 k-mesh, with a search for the band edges over many further k-points): 33 s on 16 vCPUs (Intel Xeon).", "Together these used 14 vCPU-minutes."]}}